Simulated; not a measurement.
{"formula": "Sn3W(PO4)6", "space_group": "R3", "property": "Pockels effect", "method": {"name": "r²SCAN perturbation theory for χ⁽²⁾, the Raman tensors, the Born charges and the vibrations at Γ, in a clamped cell at 0 K and at low optical frequency", "program": "The DFT code, with our own scripts for combining those by Veithen, Gonze and Ghosez's formula", "known_error": "In our tests on ten bulk crystals with gaps over 1.5 eV in r²SCAN, a main entry was typically 16% from the measured one and 0.6 to 1.3 times it, but three or four times off against films of AlN and GaN, and other entries were rougher."}, "notes": ["r is in Voigt's notation, with x along a and z along c. Symmetry gives the entries that aren't listed, and all change sign in the inverted crystal.", "Each largest value is over all polarisations of the light and directions of the field. The field's sense, which isn't given, is the one that makes r positive, and its parts' signs follow that.", "A field E changes the refractive index n by −n³rE/2.", "Where a cation has a lone pair, as Pb, Bi and Sn can, r²SCAN can greatly overstate the polar distortion, as it did in PbTiO₃ and Sn₂P₂S₆.", "The values leave out spin–orbit coupling.", "The remaining notes are on the crystal's structure and ground state.", "In a wide-gap oxide of Ti, V, Nb, Ta, Mo or W, the gap in r²SCAN is typically 0 to 15% below the measured edge of absorption, by our tests.", "With spin–orbit coupling a gap in r²SCAN is usually too narrow, so it needn't be nearer the real one than the gap without."], "structure": {"cell": {"a": 8.501, "c": 22.473}, "sites": [["Sn", "3a", 0, 0, 0], ["Sn", "3a", 0, 0, 0.2136], ["Sn", "3a", 0, 0, 0.5054], ["W", "3a", 0, 0, 0.7152], ["P", "9b", 0.0466, 0.3797, 0.2737], ["P", "9b", 0.0533, 0.6702, 0.7756], ["O", "9b", 0.0072, 0.8092, 0.0507], ["O", "9b", 0.026, 0.2052, 0.9491], ["O", "9b", 0.0723, 0.2211, 0.5568], ["O", "9b", 0.0873, 0.2262, 0.2645], ["O", "9b", 0.1528, 0.4825, 0.3319], ["O", "9b", 0.1555, 0.6709, 0.4309], ["O", "9b", 0.1772, 0.7284, 0.1207], ["O", "9b", 0.1879, 0.7442, 0.8269]], "relaxed_in": "r²SCAN", "starting_structure": "a calculated one from the Alexandria database"}, "values": {"largest_r_pm_per_V": 1.88, "largest_n3r_pm_per_V": 9.55, "largest_n3r_over_the_permittivity_along_the_field_pm_per_V": 1.26, "of_the_largest_r": {"light_polarised": "at θ = 85° from z and φ = −36° from x", "field": "at θ = 49° from z and φ = −52° from x", "electrons_part_pm_per_V": 1.14, "ions_part_pm_per_V": 0.74, "clamped_permittivity_along_the_field": 7.6}, "r_pm_per_V": {"r33": 1.4, "r13": -1.24, "r22": -1.14, "r11": 0.78, "r51": -0.28, "r41": -0.08}, "electrons_parts_pm_per_V": {"r33": 0.95, "r13": -0.47, "r22": -0.81, "r11": 0.65, "r51": -0.48, "r41": 0.0}, "ions_parts_pm_per_V": {"r33": 0.45, "r13": -0.77, "r22": -0.33, "r11": 0.13, "r51": 0.2, "r41": -0.08}, "refractive_indices_for_light_polarised": {"across c": 1.721, "along c": 1.706}}, "ground_state": {"method": "r²SCAN", "program": "dft", "energy_above_hull_meV_per_atom": 5, "magnetic_order": "none"}, "notes_on_the_results": {"notes": ["The electrons' response keeps r²SCAN's own gap, which is about 3.2 eV on its k-mesh, though a mesh can miss the band edges. The cell is clamped, as above its acoustic resonances, so the part that a piezoelectric strain adds is left out.", "The product n³r is largest for about the same light and field as r.", "The ratio of n³r to the clamped permittivity along the field is largest for about the same light and field as r."]}, "run_times": {"this_property": ["r²SCAN DFPT Raman tensors and χ⁽²⁾ with their ground state (34 atoms, 2×2×2 k-mesh, further k-points of its own for the field's response): 2.9 min on 16 vCPUs (Intel Xeon).", "r²SCAN DFPT Γ-point phonons, permittivity and Born charges with their ground state (34 atoms, 25 k-points, further k-points of its own for the field's response): 4.0 min on 16 vCPUs (Intel Xeon).", "Together these used 1.8 vCPU-hours."]}}